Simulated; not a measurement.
{"formula": "AgAsS", "space_group": "Pnma", "property": "lattice thermal conductivity", "of": {"temperature_K": 300}, "method": {"name": "the phonons' Boltzmann equation with three-phonon, four-phonon and isotope scattering, and wave-like tunnelling between branches, on forces from r²SCAN", "program": "The DFT code, phono3py 4.13 and FourPhonon 1.3, with our own scripts for the force constants", "known_error": "In our test of r²SCAN near 300 K on 7 crystals with such strongly damped phonons, it was typically a factor of 1.4 from the measured value, and mostly too low."}, "notes": ["The crystal is taken as perfectly ordered, and any mixing of its elements on one kind of site, as in a solid solution, would usually lower the conductivity, and greatly if their masses differ widely.", "The conductivity is a mean over directions, for the perfect lattice as it is at 0 K, whether or not that survives to this temperature.", "The force constants were fitted to the forces in 118 randomly displaced supercells, without the long-range forces of Born charges, for which the crystal's gap in r²SCAN is too narrow.", "The strongest bonds set the cubic forces' share, which says little of a loosely held atom.", "The carriers' medians are weighted by the heat that each mode carries, and that of the free path needn't be the product of the other two. These medians follow whichever modes still carry the heat, so more scattering can raise them.", "The carriers' speed along a direction is only its part that way, and the figures that name no direction are of the mean.", "Branches are counted from the lowest at each wavevector.", "The phonons' mesh has 675 wavevectors, and a listed mode's share of the heat is that of all its equivalent wavevectors together. The modes nearest Γ also stand for the longer waves that the mesh misses, so their shares, and those of the lowest frequencies, depend on the mesh. The four-phonon rates are sampled at random, so the lifetime and share of a mode that is scattered mostly that way can be far off.", "Tunnelling between branches is in the conductivity, and is left out of the shares of the heat and of the medians.", "The grains' walls are taken to scatter every phonon. The values by axis within one grain have the bulk crystal's tunnelling.", "Wavevectors q are in the reciprocal axes of the conventional cell.", "The remaining notes are on the crystal's structure and ground state.", "r²SCAN puts Cu's and Ag's filled d levels too high, so such a compound's gap is typically 0.6 to 1.1 eV too narrow, and can close."], "caution": "Some of these results are doubtful; see the notes after them.", "values": {"conductivity_W_per_m_K": 0.99, "conductivity_by_axis_W_per_m_K": {"a": 0.62, "b": 1.6, "c": 0.77}, "isotopically_pure_conductivity_W_per_m_K": 0.99, "conductivity_in_100_nm_grains_W_per_m_K": 0.82, "conductivity_by_axis_within_one_100_nm_grain_W_per_m_K": {"a": 0.5, "b": 1.4, "c": 0.6}, "frequency_below_which_heat_is_carried_in_100_nm_grains_cm-1": {"50%": 47, "90%": 139}, "percent_of_heat_by_the_lowest_three_branches_in_100_nm_grains": 30, "lattice_thermal_diffusivity_mm2_per_s": 0.6, "isochoric_heat_capacity_MJ_per_m3_K": 1.65, "heat_carriers": {"median_free_path_nm": 7.7, "median_speed_km_per_s": 1.6, "median_lifetime_ps": 4.9, "percent_of_heat_capacity_that_carries_half_the_heat": 1.6}, "heat_carriers_along_the_best_direction": {"median_speed_km_per_s": 1.7, "median_lifetime_ps": 3.5, "percent_of_heat_capacity_that_carries_half_the_heat": 1.7}, "heat_carriers_along_the_worst_direction": {"median_speed_km_per_s": 1.0, "median_lifetime_ps": 10, "percent_of_heat_capacity_that_carries_half_the_heat": 0.22}, "frequency_below_which_heat_is_carried_cm-1": {"50%": 39, "90%": 109}, "percent_of_heat_by_frequency_cm-1": {"0 to 25": 40, "25 to 50": 26, "50 to 75": 15, "75 to 100": 7, "100 to 125": 4, "125 to 150": 1, "150 to 175": 0, "175 to 200": 2, "200 to 225": 2, "over 225": 3}, "percent_of_heat_by_branch": {"1": 15, "2": 19, "3": 5, "4": 8, "5": 4, "6": 3, "7 to 36": 46}, "modes_that_carry_the_most_heat": [{"branch": 2, "at": "q = (0, 1/15, 0)", "equivalent_wavevectors": 2, "frequency_cm-1": 11, "speed_km_per_s": 1.9, "lifetime_ps": 140, "percent_of_heat": 4.6}, {"branch": 2, "at": "q = (1/5, 0, 1/9)", "equivalent_wavevectors": 4, "frequency_cm-1": 13, "speed_km_per_s": 1.6, "lifetime_ps": 70, "percent_of_heat": 2.8}, {"branch": 1, "at": "q = (0, 0, 1/9)", "equivalent_wavevectors": 2, "frequency_cm-1": 12, "speed_km_per_s": 1.8, "lifetime_ps": 73, "percent_of_heat": 2.5}, {"branch": 4, "at": "q = (1/5, 0, 0)", "equivalent_wavevectors": 2, "frequency_cm-1": 22, "speed_km_per_s": 3.6, "lifetime_ps": 19, "percent_of_heat": 2.2}, {"branch": 2, "at": "q = (1/5, 0, 0)", "equivalent_wavevectors": 2, "frequency_cm-1": 11, "speed_km_per_s": 1.9, "lifetime_ps": 67, "percent_of_heat": 2.1}, {"branch": 2, "at": "q = (0, 0, 1/9)", "equivalent_wavevectors": 2, "frequency_cm-1": 12, "speed_km_per_s": 1.9, "lifetime_ps": 54, "percent_of_heat": 2.0}, {"branch": 1, "at": "q = (1/5, 1/15, 1/9)", "equivalent_wavevectors": 8, "frequency_cm-1": 13, "speed_km_per_s": 1.3, "lifetime_ps": 36, "percent_of_heat": 1.7}, {"branch": 4, "at": "q = (0, 1/15, 0)", "equivalent_wavevectors": 2, "frequency_cm-1": 20, "speed_km_per_s": 3.2, "lifetime_ps": 17, "percent_of_heat": 1.6}], "heat_capacity_weighted_anharmonic_linewidth_percent_of_frequency": 6.0, "cubic_forces_at_classical_thermal_displacements_percent_of_harmonic": 22, "four_phonon_percent_of_heat_carrying_phonons_scattering": 27, "tunnelling_percent_of_conductivity": 13}, "structure": {"cell": {"a": 12.029, "b": 3.863, "c": 6.048}, "sites": [["Ag", "4c", 0.1651, 0.25, 0.066], ["As", "4c", 0.0105, 0.25, 0.3648], ["S", "4c", 0.3431, 0.25, 0.2902]], "relaxed_in": "r²SCAN", "starting_structure": "a calculated one from the Materials Project"}, "ground_state": {"method": "r²SCAN", "program": "dft", "energy_above_hull_meV_per_atom": 17, "magnetic_order": "none"}, "notes_on_the_results": {"notes": ["The conductivity would be 40% higher without four-phonon scattering, and 2% lower in the relaxation-time approximation.", "Our own correction for the longest sound waves, which phono3py's mesh samples poorly, gives 10% of the conductivity.", "Tunnelling isn't calculated again for the mean values without four-phonon scattering, with one isotope of each element and in grains, but is held at 0.13 W/(m K).", "By the fitted force constants, the lowest optical mode at Γ is 15 cm⁻¹, moving the atoms mostly along b, with 68% of its kinetic energy on Ag, 18% on As and 14% on S; and the lowest mode of the waves that double the cell, at q = (1/2, 0, 0), is 11 cm⁻¹, moving the atoms mostly along b, with 57% of its kinetic energy on Ag, 28% on As and 14% on S. Under 40 cm⁻¹ the fit can be off by tens of cm⁻¹, and can hide a weak instability.", "At 300 K its phonons are strongly damped. Heat then also shifts their frequencies, which is left out, and can change the value by a third or more.", "A separate calculation of its harmonic spectrum, by frozen waves, found no imaginary mode at its own wavevectors."]}, "run_times": {"this_property": ["Drawing of randomly displaced supercells: 1 s on 4 vCPUs (AMD EPYC).", "r²SCAN single point, 122 runs: from 19 s (36 atoms, 24 k-points) to 88 s (60 atoms, 36 k-points) on 16 vCPUs (AMD EPYC), summing to 74 min.", "phono3py and FourPhonon, phonon Boltzmann transport with three-phonon scattering and randomly sampled four-phonon processes, after a fit of force constants to given forces (12 atoms, 675 three-phonon q-points): 3.2 min on 16 vCPUs (AMD EPYC).", "Together these used 21 vCPU-hours."]}}